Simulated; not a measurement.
{"material": "amorphous Si₃₀Zr₂₇Hf₂₄Al₁₉ oxynitride with 31% N", "family": "amorphous high-κ oxides", "design": {"base": "Zr", "second": "Si", "second_percent": 30, "third": "Hf", "third_percent": 24, "fourth": "Al", "fourth_percent": 19, "nitrogen": 31}, "nominal_atomic_percent": {"Al": 7.17, "Hf": 9.06, "N": 19.3, "O": 42.96, "Si": 11.32, "Zr": 10.19}, "method": "One cell of this glass, which learned potentials quenched from the melt and DFT then relaxed. One cell's values scatter about the glass's. Springs kept the hot anions from pairing. So fast a quench leaves more disorder than a real glass has, and the composition may really crystallise or unmix. VASP then calculated the cells in r²SCAN+rVV10 at one k-point, without spin. A learned potential proposes how the ions follow a strain or a field, and directions in which it slides are pinned. That can leave one cell's modulus a fifth too high. The moduli are Voigt's averages, an upper bound. Neighbours are counted within 1.32 times the cation's usual distance to its three nearest anions, and their means are over the cations. The mean bond length averages each kind of bond's median. The formation energy is from the elements' crystals and molecules, with no correction. The electrons' responses are plain r²SCAN's. The spectrum is of independent electrons on a finer mesh, with the empty bands raised by HSE06's shift. Tauc's line is fitted where α is 30,000 to 200,000 per cm, and no gap is given where it ends well below the cells' lowest transitions. The index is at 633 nm, from ε∞ in a finite field, with that spectrum's dispersion.", "check_against_measurements": {"summary": "Against measurements on dense films and bulk glasses of oxides and oxynitrides, this method's mean error, and its root-mean-square error in a change, were: density 1% low and 5% (45 cases); Young's modulus 18% low and 21% (29 cases); index 1% high and 3% (34 cases); dielectric constant κ 3% low and 37% (76 cases); Tauc gap 13% low and 23% (31 cases, and 1 with no value). Over amorphous materials of all sorts, they were 1% high and 2% for 50 bond lengths, and 1% high and 13% for 53 coordination numbers. No formation energy or thermal conductivity was compared.", "properties": {"density": {"bar": "met", "least_change_taken_as_resolved": "12%"}, "Young's modulus": {"bar": "missed, with an error in a change of 21% (23% among films), against a bar of 11% and 64% for predicting no change", "least_change_taken_as_resolved": "26%"}, "refractive index": {"bar": "missed, with an error in a change of 4.1% among films, against a bar of 3.5% and 19% for predicting no change", "least_change_taken_as_resolved": "7%"}, "dielectric constant κ": {"bar": "missed, with an error in a change of 37% (45% among films), against a bar of 15% and 90% for predicting no change", "least_change_taken_as_resolved": "57%"}, "Tauc gap": {"bar": "missed, with an error in a change of 23%, against a bar of 9% and 39% for predicting no change", "least_change_taken_as_resolved": "26%"}, "mean bond length": {"bar": "missed, with an error in a change of 2.7% among films, against a bar of 2% and 22% for predicting no change", "least_change_taken_as_resolved": "4%"}, "mean coordination number": {"bar": "missed, with an error in a change of 13% (15% among films), against a bar of 10% and 69% for predicting no change", "least_change_taken_as_resolved": "17%"}}}, "atoms_in_the_cell": {"Al": 7, "Hf": 9, "N": 19, "O": 42, "Si": 11, "Zr": 10}, "density_g_per_cm3": 5.512, "youngs_modulus_gpa": 143.344, "mean_coordination": 5.297, "mean_bond_length_angstrom": 1.993, "formation_energy_ev_per_atom": -2.726, "static_dielectric_constant": 16.535, "refractive_index": 2.096, "tauc_gap_ev": 3.664, "bulk_modulus_gpa": 114.17, "shear_modulus_gpa": 55.528, "electronic_dielectric_constant": 4.219, "hse06_gap_between_levels_at_gamma_ev": 3.774, "failures": [], "structure_from_the_learned_potential": {"cubic_cell_side_angstrom": 10.629, "positions_angstrom": {"Al": [[1.181, 5.991, 9.64], [6.761, 7.293, 9.229], [4.871, 2.614, 1.434], [6.55, 9.622, 7.589], [8.333, 10.563, 5.085], [9.724, 7.14, 7.736], [1.639, 4.072, 4.042]], "Hf": [[7.106, 7.894, 2.453], [7.437, 2.544, 3.726], [6.898, 7.554, 5.566], [5.271, 10.262, 0.278], [8.775, 4.629, 8.754], [3.213, 2.886, 9.525], [9.711, 8.316, 10.375], [6.355, 2.459, 7.033], [4.177, 6.21, 3.797]], "N": [[0.177, 5.675, 8.113], [2.816, 4.496, 7.696], [0.018, 7.05, 4.34], [0.819, 4.445, 5.626], [3.442, 4.312, 4.4], [0.992, 4.257, 2.332], [3.794, 8.853, 0.387], [5.714, 3.348, 2.844], [2.183, 6.754, 6.476], [7.688, 6.46, 4.006], [6.804, 3.93, 8.214], [8.564, 1.703, 2.243], [0.841, 2.174, 7.403], [1.017, 9.125, 0.205], [5.248, 5.977, 9.359], [9.82, 0.674, 8.721], [9.467, 10.134, 0.847], [4.265, 2.243, 7.598], [1.037, 2.223, 4.337]], "O": [[10.433, 8.615, 8.258], [1.234, 9.082, 5.574], [7.948, 9.312, 9.101], [9.851, 3.236, 9.601], [8.488, 6.799, 9.023], [2.396, 0.526, 6.31], [7.657, 9.406, 6.221], [10.109, 0.319, 5.588], [9.119, 7.685, 1.912], [10.626, 6.624, 0.04], [6.024, 3.488, 5.32], [8.67, 9.149, 3.903], [5.874, 8.593, 4.057], [3.168, 3.035, 1.2], [6.449, 7.824, 0.288], [1.48, 1.955, 9.912], [2.585, 7.158, 9.493], [5.055, 6.412, 5.67], [2.076, 4.633, 10.344], [2.707, 7.427, 3.976], [2.323, 9.665, 8.589], [3.271, 5.693, 1.757], [5.152, 3.439, 10.438], [5.325, 9.757, 8.888], [4.016, 1.018, 9.895], [3.19, 10.141, 3.582], [9.222, 3.611, 3.987], [8.989, 4.165, 6.694], [0.445, 9.28, 2.904], [0.99, 0.845, 2.064], [7.437, 0.874, 10.488], [8.661, 6.842, 6.416], [4.966, 0.911, 1.76], [4.139, 1.829, 4.727], [8.09, 1.818, 5.694], [5.439, 6.7, 2.29], [7.143, 0.768, 7.963], [5.154, 10.224, 6.355], [6.845, 0.607, 4.104], [6.944, 9.883, 1.715], [7.525, 4.841, 10.438], [6.194, 7.769, 7.591]], "Si": [[6.149, 4.505, 9.672], [2.313, 4.43, 1.333], [2.413, 8.776, 10.013], [9.873, 8.189, 3.313], [0.41, 10.101, 1.401], [0.157, 2.066, 8.984], [1.394, 5.294, 6.972], [8.125, 0.366, 1.32], [4.779, 3.267, 4.239], [8.226, 0.307, 9.133], [1.519, 7.544, 5.094]], "Zr": [[3.896, 0.203, 7.902], [4.988, 10.478, 4.302], [10.07, 2.602, 5.89], [0.574, 10.331, 7.309], [10.515, 2.529, 2.54], [9.256, 5.559, 4.923], [4.005, 6.24, 7.454], [1.501, 0.11, 4.229], [4.468, 6.926, 0.48], [2.647, 2.692, 6.266]]}}, "structure_relaxed_by_dft": {"cubic_cell_side_angstrom": 10.601, "positions_angstrom": {"Al": [[1.192, 5.974, 9.62], [6.746, 7.362, 9.19], [4.834, 2.571, 1.435], [6.492, 9.623, 7.525], [8.314, 10.539, 5.064], [9.689, 7.121, 7.726], [1.622, 4.086, 4.035]], "Hf": [[7.079, 7.873, 2.435], [7.412, 2.565, 3.722], [6.882, 7.546, 5.546], [5.255, 10.237, 0.272], [8.778, 4.616, 8.785], [3.223, 2.911, 9.49], [9.65, 8.254, 10.377], [6.336, 2.453, 7.023], [4.172, 6.195, 3.78]], "N": [[0.182, 5.668, 8.096], [2.821, 4.492, 7.687], [0.023, 7.023, 4.312], [0.806, 4.44, 5.621], [3.421, 4.304, 4.414], [0.975, 4.275, 2.33], [3.783, 8.832, 0.397], [5.682, 3.35, 2.824], [2.195, 6.743, 6.444], [7.682, 6.441, 3.979], [6.813, 3.893, 8.238], [8.553, 1.712, 2.245], [0.842, 2.131, 7.367], [0.999, 9.067, 0.205], [5.278, 5.968, 9.334], [9.768, 0.679, 8.672], [9.438, 10.125, 0.819], [4.236, 2.253, 7.573], [1.047, 2.23, 4.325]], "O": [[10.39, 8.599, 8.24], [1.2, 9.053, 5.552], [7.894, 9.26, 9.106], [9.88, 3.223, 9.608], [8.454, 6.782, 9.021], [2.399, 0.506, 6.27], [7.646, 9.39, 6.211], [10.076, 0.325, 5.547], [9.094, 7.672, 1.888], [10.592, 6.57, 0.048], [5.999, 3.479, 5.306], [8.631, 9.12, 3.885], [5.856, 8.574, 4.034], [3.138, 3.008, 1.216], [6.41, 7.844, 0.288], [1.528, 1.901, 9.844], [2.593, 7.138, 9.468], [5.055, 6.384, 5.645], [2.082, 4.615, 10.313], [2.692, 7.398, 3.934], [2.322, 9.643, 8.572], [3.275, 5.663, 1.764], [5.131, 3.447, 10.44], [5.29, 9.694, 8.852], [4.078, 1.034, 9.887], [3.166, 10.069, 3.562], [9.202, 3.594, 3.986], [8.962, 4.148, 6.716], [0.427, 9.268, 2.894], [0.993, 0.85, 2.034], [7.389, 0.873, 10.471], [8.628, 6.825, 6.408], [4.936, 0.867, 1.848], [4.122, 1.817, 4.698], [8.048, 1.817, 5.709], [5.426, 6.687, 2.276], [7.098, 0.757, 7.96], [5.148, 10.243, 6.303], [6.869, 0.623, 4.077], [6.927, 9.866, 1.73], [7.538, 4.789, 10.473], [6.159, 7.761, 7.542]], "Si": [[6.159, 4.494, 9.684], [2.3, 4.414, 1.337], [2.407, 8.754, 9.994], [9.842, 8.161, 3.303], [0.41, 10.073, 1.381], [0.175, 2.037, 8.952], [1.401, 5.296, 6.954], [8.103, 0.373, 1.328], [4.752, 3.266, 4.218], [8.192, 0.29, 9.123], [1.515, 7.52, 5.069]], "Zr": [[3.89, 0.203, 7.858], [4.984, 10.489, 4.16], [10.022, 2.591, 5.89], [0.57, 10.282, 7.29], [10.5, 2.526, 2.521], [9.232, 5.538, 4.922], [4.015, 6.226, 7.429], [1.491, 0.11, 4.218], [4.453, 6.897, 0.474], [2.627, 2.681, 6.226]]}}, "run_times": ["melt and quench on the learned potential PET-MAD-S 1.6 (with VASP's single points, to correct its pressure), 6 runs (98 to 101 atoms): 2,999 to 8,252 s each on 4 vCPUs (AMD EPYC, Intel Xeon).", "r²SCAN+rVV10 relaxation in VASP, 6 runs (98 to 101 atoms): 181 to 472 s each on 16 vCPUs (AMD EPYC).", "r²SCAN response to a field in VASP, 4 runs (98 atoms): 847 to 1,622 s each on 16 vCPUs (AMD EPYC, Intel Xeon).", "r²SCAN+rVV10 force constants in VASP, 4 runs (98 atoms): 415 to 715 s each on 16 vCPUs (AMD EPYC, Intel Xeon).", "r²SCAN+rVV10 elastic constants in VASP, 6 runs (98 to 101 atoms): 591 to 1,223 s each on 16 vCPUs (AMD EPYC, Intel Xeon).", "HSE06 levels in VASP, 4 runs (98 atoms): 132 to 203 s each on 16 vCPUs (AMD EPYC, Intel Xeon).", "r²SCAN optical spectrum in VASP, 4 runs (98 atoms): 418 to 948 s each on 16 vCPUs (AMD EPYC, Intel Xeon)."]}